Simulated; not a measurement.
{"formula": "Na2Ti2As2O", "space_group": "I4/mmm", "property": "relaxed structure and ground state", "method": {"name": "vdW-DF3-opt2", "program": "VASP 6.6.1", "in_general": "The crystal is relaxed with density functional theory in VASP, a plane-wave PAW code, using vdW-DF3-opt2, a nonlocal van der Waals functional, with spin. DFT starts from a learned potential's guess (PET-MAD or PET-OMat) where that lies near the starting structure, and from the starting structure too where the guess goes far. A few collinear magnetic orders are tried wherever a moment survives, and the relaxation keeps the starting symmetry unless such an order lowers it. All this is at 0 K, for perfectly ordered crystals, without zero-point energy, spin–orbit coupling or a Hubbard U. VASP gives the energies, forces and stresses, and our own optimiser moves the atoms and the cell, with the stress corrected for the finite cutoff.", "caveats": ["The ground state's runs didn't search the filling of the open d or f shell, so a state of lower energy, perhaps with a gap, may have been missed."]}, "values": {"volume_Å3_per_atom": 17.7, "density_g_per_cm3": 4.12, "formation_energy_eV_per_atom": -1.324, "band_gap_eV": 0.0, "magnetic_order": "ferromagnetic", "net_spin_moment_μB_per_formula_unit": 0.21, "largest_atomic_spin_moment_μB": 0.06}, "structure": {"cell": {"a": 4.04, "c": 15.182}, "sites": [["Na", "4e", 0, 0, 0.1817], ["Ti", "4c", 0, 0.5, 0], ["As", "4e", 0, 0, 0.3812], ["O", "2a", 0, 0, 0]], "relaxed_in": "vdW-DF3-opt2", "starting_structure": "a calculated one from the Materials Project", "before_relaxation": {"space_group": "I4/mmm", "cell": {"a": 4.07, "c": 15.477}, "sites": [["Na", "4e", 0, 0, 0.182], ["Ti", "4c", 0, 0.5, 0], ["As", "4e", 0, 0, 0.3825], ["O", "2a", 0, 0, 0]]}}, "notes_on_the_results": {"notes": ["Relaxed Na₂Ti₂As₂O: space group I4/mmm, 7 atoms in the primitive cell, 17.70 Å³ per atom, 4.12 g/cm³", "Neighbours: Na has 1 O at 2.76 Å and 5 As (4 at 3.01 and 1 at 3.03 Å) [NaOAs₅ octahedron, angles 72 to 108°]. Ti has 2 O at 2.02 Å (180° apart), 4 As at 2.71 Å and 4 Ti at 2.86 Å [TiO₂As₄ octahedron, angles 84 to 96°]. As has 4 Ti at 2.71 Å and 5 Na (4 at 3.01 and 1 at 3.03 Å). O has 4 Ti at 2.02 Å and 2 Na at 2.76 Å. The shortest Na–Ti distance is 3.42 Å and Na–Na 3.53 Å.", "Formation energy: −1.324 eV per atom, from bcc Na (space group Im-3m), ω-Ti (space group P6/mmm; vdW-DF3-opt2 puts this form 12 meV per atom lower than hcp Ti), grey As (space group R-3m) and O₂ molecules.", "Magnetism: undecided, since no order with opposed spins was tried. The results here are for parallel spins, which make it ferromagnetic, with a net moment of 0.21 μB per formula unit (μ₀M = 0.020 T). The pairs that O bridges at over 140° are Ti–O–Ti at 4.04 Å (180°). The moments within atomic spheres, whose radii are about 0.4 of each atom's shortest bond and so grow with it, are Ti 0.06 μB. DFT often gives a metal weak moments that the real one lacks, so these may not be real.", "This is the lowest state found from two collinear starts. On the structure relaxed from parallel spins, rougher runs with fewer k-points give the states these energies in meV per Ti: parallel, 0; no moments, +0.5. With the full k-points, and relaxed only where that promised a gain, the best other state lies 0.5 meV per Ti higher.", "Band gap (vdW-DF3-opt2): none, so it is a metal. The density of states at the Fermi level, averaged over about 0.1 eV, is 0.54 per eV per atom. Its spin polarisation is 3%, in favour of the minority spin."]}, "run_times": {"this_calculation": ["The learned potential PET-MAD, first guess at the structure, which DFT may not use (7 atoms): 23 s on 4 vCPUs (AMD EPYC).", "VASP, vdW-DF3-opt2 single point, 5 runs (7 atoms): from 59 s (75 k-points, spin-polarised, light settings) to 2.1 min (400 k-points, spin-polarised) on 16 vCPUs, summing to 6.5 min.", "The learned potential PET-OMat, finite-difference Hessian to precondition DFT's relaxation (7 atoms): 10 s on 4 vCPUs (AMD EPYC).", "VASP, vdW-DF3-opt2 relaxation (7 atoms, 243 k-points, spin-polarised, 3 steps): 3.9 min on 16 vCPUs (AMD EPYC).", "VASP, vdW-DF3-opt2 single point with band energies (7 atoms, 400 k-points, bands at 111 k-points, spin-polarised): 2.9 min on 16 vCPUs (AMD EPYC).", "Together these used 3.6 vCPU-hours."]}}